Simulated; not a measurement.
{"material": "amorphous Ga₁₉Si₁₁Te₅₁Se₁₉", "nominal_atomic_percent": {"Ga": 19.0, "Se": 19.0, "Si": 11.0, "Te": 51.0}, "how_its_cells_were_made": "A learned potential (a NEP) cooled 6 melts of about 100 atoms (starting temperature 1200 K) at 0.7 K/ps, under 0.3 GPa, and another, PET-MAD, annealed them. VASP, in r²SCAN+rVV10 without spin, then relaxed each glass's atoms and volume at 0 K. The melts were cooled under a load, which was chosen to bring six trial glasses near their measured densities. So fast a quench leaves more disorder than a real glass has, and the composition may really crystallise or unmix.", "cell": "Number 4 of 6. One cell's values scatter about the glass's.", "atoms_in_the_cell": {"Ga": 20, "Se": 19, "Si": 11, "Te": 52}, "structure": {"method": "A learned potential's quench, last relaxed in r²SCAN+rVV10 by our DFT code.", "cubic_cell_side_angstrom": 15.123, "positions_angstrom": {"Ga": [[7.91, 9.31, 0.91], [2.48, 3.34, 2.12], [7.75, 0.39, 11.09], [6.59, 1.17, 7.61], [2.33, 14.09, 11.08], [0.64, 4.53, 11.08], [1.96, 1.75, 13.32], [8.05, 0.9, 4.14], [11.62, 6.91, 3.84], [14.7, 11.87, 13.04], [7.99, 10.42, 12.85], [5.12, 9.3, 3.68], [14.44, 1.64, 10.54], [8.76, 2.45, 14.0], [7.69, 11.09, 3.84], [3.48, 7.24, 10.49], [14.17, 14.77, 15.01], [14.98, 13.79, 5.25], [2.1, 10.92, 5.3], [2.94, 5.59, 14.03]], "Se": [[3.09, 3.27, 14.86], [4.38, 1.88, 6.96], [2.91, 5.09, 11.61], [9.31, 10.79, 2.11], [13.07, 4.29, 6.75], [12.13, 4.8, 14.61], [6.11, 14.95, 9.46], [5.41, 11.55, 3.16], [3.47, 12.46, 9.79], [6.83, 3.01, 4.1], [0.58, 3.14, 9.01], [14.96, 2.77, 12.66], [9.78, 14.62, 9.97], [10.33, 7.16, 1.87], [3.99, 11.93, 6.38], [14.14, 1.89, 0.7], [5.06, 5.82, 6.37], [10.12, 5.5, 5.06], [10.88, 1.27, 14.09]], "Si": [[2.42, 12.59, 7.84], [12.02, 2.65, 0.31], [3.76, 4.72, 4.83], [11.21, 5.62, 7.02], [3.82, 7.68, 6.93], [9.36, 12.52, 10.55], [13.51, 4.03, 8.96], [4.32, 8.92, 14.04], [4.68, 2.58, 4.83], [11.71, 10.1, 12.31], [10.51, 5.05, 1.09]], "Te": [[5.39, 9.28, 8.13], [11.23, 14.0, 4.73], [14.06, 10.78, 0.24], [10.08, 1.29, 5.82], [7.37, 8.59, 4.97], [12.15, 7.97, 7.43], [0.5, 10.84, 7.5], [7.82, 2.88, 11.66], [9.68, 4.84, 8.89], [3.84, 5.5, 2.49], [11.21, 3.2, 2.66], [0.13, 3.73, 3.35], [1.15, 12.39, 3.46], [8.85, 8.12, 13.84], [13.37, 14.08, 12.6], [6.97, 11.66, 10.78], [2.58, 9.12, 0.76], [2.16, 12.56, 13.31], [1.85, 7.21, 8.41], [7.01, 0.8, 0.11], [13.98, 10.21, 11.23], [8.09, 3.4, 6.97], [5.99, 7.16, 9.81], [10.19, 12.11, 12.98], [10.28, 8.84, 10.65], [3.38, 1.14, 3.23], [8.21, 4.53, 0.33], [12.04, 2.26, 9.96], [13.46, 0.4, 4.01], [8.41, 12.49, 5.95], [8.8, 14.81, 1.95], [14.98, 14.26, 10.0], [2.83, 8.45, 4.67], [14.2, 7.04, 3.6], [13.69, 9.84, 3.95], [5.99, 10.74, 14.74], [6.98, 13.98, 13.14], [12.95, 13.04, 1.39], [1.73, 14.74, 15.03], [10.6, 10.99, 8.97], [5.35, 6.65, 14.16], [13.77, 6.08, 10.44], [1.37, 4.57, 5.67], [11.22, 9.25, 5.14], [11.7, 9.06, 14.6], [6.49, 14.45, 5.58], [3.56, 1.16, 11.43], [13.32, 12.3, 6.62], [1.01, 7.1, 14.89], [3.24, 9.51, 11.87], [1.38, 14.84, 7.3], [6.68, 7.52, 2.43]]}}, "density": {"method": "The volume that VASP's r²SCAN+rVV10 gave after the learned potential's quench.", "known_error": "It was about 4% under the measured density in 32 chalcogenide glasses and films.", "g_per_cm3": 4.72}, "thermal_conductivity": {"method": "Calculated by the harmonic theory of Allen and Feldman, in r²SCAN+rVV10 without spin, by our plane-wave PAW DFT code. That relaxed the cell's atoms again at its volume, to 0.003 eV/Å, and found its force constants by perturbation theory, at 420 eV and Γ. They were interpolated to 4×4×4 wavevectors. The long-ranged forces of the Born charges are left out in this cell, where the filled and empty levels at that k-point, which may be a defect's, lie within 0.5 eV, and the levels there are smeared by 0.05 eV. A mode's diffusivity sums its couplings to the others by the heat flux, and we gave that sum's delta function a Gaussian's standard deviation of 0.34 meV, which is four spacings of the lower half of the modes. The modes have Bose–Einstein statistics, and the structure is frozen at every temperature. Anharmonicity, the long free paths of sound waves, any electrons' heat and a film's interfaces are left out.", "known_error": "It usually reads low, and it failed its check on changes. For about 35 chalcogenide glasses and films at room temperature, it gave a median of about 0.75 of the measured value, and 0.6 to 1.15 for eight in ten. Most bulk selenides read about 0.7, as did Ge₂Sb₂Te₅, the best-measured film, while one laboratory's films and two Te-rich glasses mostly read high. It followed the changes among bulk Ge–Ga–Se glasses, but among like tellurides it did worse than assuming none. Other temperatures are unchecked, and many such glasses soften or crystallise below 600 K.", "at_300_k_w_per_m_k": 0.106, "along_x_y_and_z_at_300_k_w_per_m_k": [0.0919, 0.111, 0.116], "by_temperature_w_per_m_k": {"100 K": 0.1, "150 K": 0.104, "200 K": 0.105, "250 K": 0.106, "300 K": 0.106, "400 K": 0.107, "500 K": 0.107, "600 K": 0.107}}, "run_times": ["r²SCAN+rVV10 relaxation, perturbation theory and Allen–Feldman sums in our DFT code (102 atoms): 4,023 s on 16 vCPUs (AMD EPYC)."]}